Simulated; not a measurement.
{"formula": "Ag2Zn5Ga5", "space_group": "C2/m", "property": "optical response and colour of a metal", "method": {"name": "r²SCAN", "program": "dft", "known_error": "In our tests on 21 metals, its reflectance near 633 nm missed the measured one by 4 percentage points in the median, but by 19 to 28 in copper, TiN and AuAl₂, and in an earlier test by 38 in VN."}, "notes": ["The spectrum is that of independent particles, without local fields or spin–orbit coupling. The free electrons' damping isn't calculated, but taken as 0.1 eV. The transitions between bands are smeared by 0.1 eV, and their lifetimes, which would smooth peaks and dips, are left out.", "A reflectance is a flat surface's at normal incidence, and the colour is that of its mirror reflection in daylight. They and ε are means over polarisations. The film is free-standing and has that mean ε, and the sunlight is AM1.5G. The sphere is far smaller than the wavelength, and a value for a range is a mean over photon energy.", "The lowest plasmon is taken as the first energy at which ε₁ rises through zero with an ε₂ under 2, or under 5 if that zero is sharp. The strongest peak of energy loss can lie far higher. Over 8 eV ε₁ often grazes zero, so the plasmon can be many eV wide, and another zero could have counted. Its energy hasn't been tested against measurement."], "caution": "The crystal's structure or ground state is in some doubt; see the notes after the results.", "values": {"unscreened_plasma_energy_of_free_electrons_eV": 6.52, "least_unscreened_plasma_energy_over_polarisations_eV": 5.26, "polarisation_of_plasmon_and_onset": "in the direction in which the crystal conducts best", "lowest_plasmon_eV": 12.36, "interband_onset_eV": null, "reflectance_percent": {"450 nm": 85, "550 nm": 83, "633 nm": 83, "650 nm": 83}, "permittivity_at_633_nm": {"ε1": -36, "ε2": 31}, "interband_ε2": {"0.5 eV": 204, "0.75 eV": 117, "1 eV": 83, "1.25 eV": 65, "1.5 eV": 52, "2 eV": 29, "3 eV": 9.3, "5 eV": 2.1}, "plasmonic_quality_−ε1/ε2_at_633_nm": 1.2, "colour_CIELAB": {"L*": 93, "a*": 0, "b*": -1, "C*": 1}, "sunlight_absorbed_by_an_opaque_piece_percent": 17, "daylight_through_a_10_nm_film_percent": 10, "width_of_hyperbolic_range_eV": 0.0, "absorption_of_a_small_sphere_in_water_um2_per_um3": {"400 to 700 nm": 4.8, "700 to 1350 nm": 1.5}, "mean_interband_ε2_from_800_to_2500_nm": 95}, "structure": {"cell": {"a": 12.672, "b": 2.872, "c": 10.975, "beta": 90.69}, "sites": [["Ag", "4i", -0.0438, 0, 0.766], ["Zn", "2a", 0, 0, 0], ["Zn", "4i", 0.1376, 0, 0.6404], ["Zn", "4i", 0.3245, 0, 0.9141], ["Ga", "2d", 0, 0.5, 0.5], ["Ga", "4i", 0.1915, 0, 0.4011], ["Ga", "4i", 0.3509, 0, 0.1534]], "relaxed_in": "r²SCAN", "starting_structure": "a calculated one from the Alexandria database"}, "ground_state": {"method": "r²SCAN", "program": "dft", "energy_above_hull_meV_per_atom": 123, "magnetic_order": "none"}, "notes_on_the_results": {"notes": ["The free electrons' plasma energy is 6.52 eV (7.9 along b, 6.1 nearly perpendicular to the bc plane and 5.3 at 7° from c). The plasmon is given for light polarised in the direction in which the crystal conducts best. With the transitions between bands, the lowest plasmon lies at 12.36 eV, where that polarisation's ε₁ rises through zero and ε₂, with the free electrons' part, is 0.64.", "For light polarised in the direction in which the crystal conducts best, the ε₂ of the transitions between bands is already over 1 at 0.3 eV, the lowest energy that is looked at, so no onset is given. A clear window, in which it stays under 1 just above the plasmon, is looked for only where the plasmon lies under 5 eV.", "At 633 nm, by axis, ε is −48 + 16i along b, −31 + 42i at 30° from c and −29 + 35i at 29° from a. Depending on the polarisation, the reflectance runs from 78 to 91%, a contrast of 13 points.", "The absorption of a small sphere of it in water has no strong, clear peak between 0.5 and 5 eV, but rises to 89 μm² per μm³ by 5 eV. The sphere's plasmon needs ε₁ near −3.5 and a small ε₂.", "The remaining notes are on the crystal's structure and ground state.", "The crystal's relaxation moved far from the starting structure."]}, "run_times": {"this_property": ["r²SCAN single point with independent-particle optics (12 atoms, 300 k-points, 144 bands, k·p interpolation between the k-points): 87 s on 16 vCPUs (Intel Xeon)."]}}